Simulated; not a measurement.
{"formula": "Ba3In2As4", "space_group": "C2/c", "property": "orbital make-up of the electronic states", "method": {"name": "r²SCAN+rVV10, with Löwdin's projections of the states", "program": "our DFT code", "known_error": "In our tests on 61 crystals, our DFT code and VASP agreed within 0.05 eV on a centre and 1 point on a share nine times in ten, but another choice of orbitals often changes a share by 10 to 60% of itself, and typically moves a centre by 0.1 eV, or by 0.3 for an early metal's d and 0.7 for a metal's p."}, "notes": ["Our DFT code projects the states on free atoms' orbitals, made orthogonal by Löwdin's method, and our own script averages over energy, so counts and shares are approximate.", "A shell's centre is the mean energy of the middle 80% of its filled states, over all its element's atoms, and its marks are the means around their 10% and 90% points. Its count includes its share of the bonds, so a formally empty shell has one too.", "Energies are from the valence-band top, and states are counted down to −17 eV. A shell may have gaps between its marks, so its centre is a mean and needn't be a level. Weight in a distant band can pull a mark far out, and the centre too.", "The shares of the highest filled and the lowest empty state are means over any states that are degenerate with them. Those within 0.3 eV can differ, since a flatter band nearby can outweigh that state.", "The rest of the states lies in shells that aren't named, such as most elements' outer s, or in no orbital, as between the atoms. Most metals' empty p shells aren't projected on, so their neighbours' counts and shares take in part of that weight.", "The empty d shell of Ba is projected on for the shares, and not for the counts.", "The d shell of Ba is wide enough to take in part of the neighbours' states, so its weight in the filled states can be too high.", "These states are calculated without spin–orbit coupling, which would split Ba 5p and In 5p.", "The remaining notes are on the crystal's structure and ground state.", "The gap in r²SCAN+rVV10 is typically 20 to 30% too narrow, by our tests."], "values": {"filled_shells": {"Ba 5p": {"electrons_per_atom": 6.0, "centre_eV": -13.41, "lower_mark_eV": -13.7, "upper_mark_eV": -12.6}, "In 5s": {"electrons_per_atom": 1.1, "centre_eV": -5.96, "lower_mark_eV": -10.6, "upper_mark_eV": -4.0}, "In 5p": {"electrons_per_atom": 1.9, "centre_eV": null, "lower_mark_eV": null, "upper_mark_eV": -1.4}, "As 4s": {"electrons_per_atom": 1.7, "centre_eV": -9.92, "lower_mark_eV": -11.5, "upper_mark_eV": -6.9}, "As 4p": {"electrons_per_atom": 4.4, "centre_eV": -1.72, "lower_mark_eV": -4.4, "upper_mark_eV": -0.7}}, "shares_within_0.3_eV_of_the_valence_band_top_percent": {"As 4p": 88, "Ba 5d": 6, "In 5p": 2, "As 4s": 1, "the rest": 4}, "shares_within_0.3_eV_of_the_conduction_band_bottom_percent": {"Ba 5d": 52, "In 5s": 15, "As 4p": 14, "In 5p": 6, "As 4s": 4, "the rest": 9}, "shares_of_the_highest_filled_state_percent": {"As 4p": 94, "Ba 5d": 2, "In 5p": 1, "the rest": 3}, "shares_of_the_lowest_empty_state_percent": {"Ba 5d": 29, "As 4s": 19, "In 5s": 11, "As 4p": 11, "In 5p": 4, "the rest": 27}}, "structure": {"cell": {"a": 14.335, "b": 11.154, "c": 7.217, "beta": 90.31}, "sites": [["Ba", "4e", 0, 0.0982, 0.25], ["Ba", "8f", 0.1232, 0.3716, 0.9581], ["In", "8f", 0.204, 0.1231, 0.5835], ["As", "8f", 0.114, 0.3266, 0.472], ["As", "8f", 0.1568, 0.0874, 0.9343]], "relaxed_in": "r²SCAN+rVV10", "starting_structure": "a calculated one from the Open Quantum Materials Database"}, "ground_state": {"method": "r²SCAN+rVV10", "program": "our DFT code", "energy_above_hull_meV_per_atom": 0, "magnetic_order": "none"}, "notes_on_the_results": {"notes": ["Part of In 5p lies far down, among the s bands, which pull its lower mark down to −10.8 eV, and can pull its centre too, which comes out at −4.33 eV, so neither is given as a value.", "The highest energy at which Ba 5p holds most of the states is −13.00 eV, and the next band begins 1.85 eV above that."]}, "run_times": {"this_property": ["Our DFT code, r²SCAN+rVV10 single point with density of states, 2 runs (18 atoms, 36 k-points, 392-point k-mesh for the density of states): 78 to 92 s each on 16 vCPUs (AMD EPYC).", "Of these, the runs added for the analysis of the shells (methods run: r²SCAN+rVV10) used 21 vCPU-minutes.", "Of these, the runs added for the analysis of the band edges (methods run: r²SCAN+rVV10) used 25 vCPU-minutes.", "A calculation may also rest on runs that weren't added for it."]}}